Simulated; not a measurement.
{"material": "amorphous SiO₂/largely crystalline HfO₂ with an oxide layer of 50% Mg and 50% Po, at 10.9×10¹⁴ cations/cm²", "family": "thinner and thicker dipole layers between amorphous silica and largely crystalline hafnia", "design": {"dopant": "Mg", "codopant": "Po", "share": 50, "cations": 12}, "added_cations_1e14_per_cm2": {"Mg": 5.44, "Po": 5.44}, "method": "Learned potentials made this structure. NEP89 quenched the two films, and PET-MAD relaxed them, and then, with every mass set to 25 u, melted the middle of the stack at 5000 K, held it at 3200 K for 4.5 ps, cooled it to 1400 K in 9 ps and then to 100 K, and relaxed it. r²SCAN at 500 eV (PAW, Γ point, dipole correction) then relaxed it for up to 12 steps, towards 0.12 eV/Å. Atoms tagged 0 stayed where the potentials put them, and those tagged 2 moved as one body. The undoped stacks' and crystalline oxides' values were calculated beforehand in the DFT code, with the same PAW files. A threshold shift is the vacuum step of a blank, which is the same stack with a layer of HfO₂, less this stack's. The blank's layer has as many cations as this one. What HSE06 adds to the blank is taken from a blank with eight. No cell was tested for whether bonds still join the silica to the hafnia.", "check_against_measurements": "At this dose the method failed its check. With La, Al and Y, mean shifts from the blank were 0.37 V off, where predicting no shift gives 0.29, though the three came out in the measured order. From the stack with no layer, which wasn't the check's zero, they were 0.20 V off. The measured values were interpolated or scaled from other doses, and the other elements and quantities are unchecked at this one. Measured with Mg alone, in other stacks: −0.2 V (Ritzenthaler et al., ICICDT 2015) and −0.5 V (Sato et al., VLSI Symposium 2008), both at unknown doses. No measured shift was compared for Po.", "limits": "There is no silicon channel, gate metal or fixed charge, and the layer was put at the interface by hand. The potentials have no explicit long-range electrostatics. PET-MAD's energies favour large dipoles more than r²SCAN's do, so it probably exaggerates differences between layers. The slab's free faces can set its gap. The melt's height is fixed by an assumed volume for each oxide, which the added thickness mostly repeats.", "note": "This is one small glass. Its step scatters from glass to glass by 0.6 to 1.2 V, depending on the layer, so only the mean of many is a prediction. A state's shares are as the DFT code divides it among the atoms, and another division would give other shares.", "zero_of_the_shifts": "The blank only adds HfO₂ to HfO₂, which should shift nothing, yet its vacuum step lies 0.41 ± 0.05 V from that of the stack with no layer, for an unknown cause. So the zero of these shifts is unsure by about that much, and those from the blank were mostly more negative than the measured ones.", "threshold_shift_of_all_cells_V": {"mean": -0.661, "standard_error": 0.072, "cells": 127, "mean_from_the_stack_with_no_layer": -0.252}, "r2SCAN": {"vacuum_step_hafnia_less_silica_eV": -0.477, "slab_gap_eV": 2.489, "highest_filled_state_shares": {"Si": 0.0, "O": 0.95, "Hf": 0.05, "Mg": 0.0, "Po": 0.0}, "lowest_empty_state_shares": {"Si": 0.04, "O": 0.46, "Hf": 0.0, "Mg": 0.01, "Po": 0.5}, "threshold_shift_V": -1.028, "largest_force_left_eV_per_angstrom": 0.554, "dopants": {"Mg": {"effective_coordination_number": 4.39, "oxygen_bond_angstrom": 2.028, "share_of_its_oxygens_on_Si": 0.55, "share_of_its_oxygens_on_Hf": 0.27}, "Po": {"effective_coordination_number": 3.41, "oxygen_bond_angstrom": 2.073, "share_of_its_oxygens_on_Si": 0.43, "share_of_its_oxygens_on_Hf": 0.38}}, "Si_O_Si_bridges": 40, "oxygens_on_one_Si": 16, "O_O_bonds": 0}, "structure_from_the_learned_potentials": {"cell_angstrom": [10.5, 10.5, 30.0], "elements": "Si O Si O O O O O O Si O O Si O O O Si O O O Si O O O Si O O O O O Si O Si Si Si Si Si Si O O O O O Si Si O O O Si O O Si O Si Si O O Si O Si O O O O Si O O O O O Si O O Hf O O O O O O O O Hf Hf O Hf O O Hf O O O O O O O O O Hf Hf Hf Hf Hf Hf Hf O Hf O O O O O Hf Hf Hf Hf O O O Hf O O O Hf O O O Hf O O O O O Hf Hf O O O O Hf O Hf O O Mg O O O O Mg Mg Po O O O Mg O Po O O Po O Mg O Po O O Mg O Po Po O O O", "tags": "001010011000010001111111000001010000111000110110110101100110010001101110211221221112112121212112221212111221111211212211222211222212122112121221111111111111111111111111111111", "positions_angstrom": [[4.132, 8.754, 5.964], [2.688, 8.373, 5.263], [1.85, 2.638, 12.055], [7.721, 10.191, 6.326], [0.614, 6.201, 12.73], [3.812, 10.216, 6.572], [1.936, 1.716, 6.083], [6.932, 3.556, 10.588], [3.526, 7.7, 9.913], [5.612, 3.394, 6.676], [0.353, 2.418, 8.173], [10.269, 0.332, 6.679], [8.254, 7.881, 8.5], [9.514, 2.727, 10.346], [8.756, 3.938, 7.935], [3.432, 5.638, 8.383], [9.342, 2.672, 8.766], [6.484, 0.064, 11.317], [4.359, 9.417, 12.698], [4.595, 4.635, 10.598], [5.138, 9.622, 11.298], [7.196, 10.14, 13.735], [9.151, 10.147, 11.662], [1.405, 6.352, 10.161], [0.407, 1.832, 6.634], [3.043, 1.366, 8.352], [9.001, 9.326, 8.483], [4.945, 4.82, 6.253], [0.233, 7.231, 5.584], [8.407, 7.762, 12.492], [9.237, 6.753, 6.023], [4.125, 10.2, 10.186], [8.638, 3.799, 6.308], [2.546, 6.866, 9.008], [3.883, 5.871, 6.828], [1.753, 7.31, 6.11], [1.784, 5.689, 11.624], [7.097, 4.296, 12.043], [5.91, 8.121, 11.091], [9.83, 2.774, 5.807], [2.514, 5.866, 5.932], [5.71, 3.415, 8.281], [4.737, 2.117, 10.275], [6.254, 4.807, 15.5], [7.04, 8.724, 6.107], [0.51, 1.811, 17.214], [2.884, 2.776, 13.284], [8.46, 1.379, 8.288], [5.454, 3.504, 9.892], [2.262, 1.534, 10.918], [4.424, 7.41, 6.853], [0.525, 6.231, 14.442], [5.634, 8.903, 5.302], [7.318, 7.316, 11.385], [9.364, 2.755, 11.95], [9.16, 6.843, 7.646], [8.917, 5.226, 5.595], [3.503, 1.179, 9.906], [8.141, 7.323, 9.987], [3.354, 1.25, 6.784], [6.888, 8.104, 7.628], [4.688, 4.916, 15.076], [7.098, 3.296, 6.011], [4.581, 2.198, 6.272], [8.854, 0.055, 7.438], [6.106, 3.786, 13.16], [0.831, 4.734, 17.649], [1.863, 7.658, 7.73], [1.726, 4.114, 11.373], [3.175, 6.202, 12.345], [7.75, 0.213, 12.319], [8.114, 7.74, 5.36], [9.137, 1.698, 24.683], [6.83, 1.772, 19.275], [2.818, 5.185, 21.136], [6.328, 1.696, 24.733], [9.138, 5.201, 24.681], [2.799, 1.672, 20.988], [1.398, 3.447, 22.922], [3.893, 8.697, 24.684], [8.432, 3.945, 18.767], [0.598, 0.106, 19.264], [6.818, 8.614, 19.496], [10.432, 10.445, 24.31], [1.906, 0.101, 15.007], [9.309, 3.586, 20.605], [3.888, 1.703, 24.679], [8.082, 1.928, 20.798], [7.765, 1.698, 23.21], [9.915, 7.393, 14.829], [3.929, 6.946, 22.724], [5.789, 10.47, 18.987], [9.144, 8.699, 24.684], [5.781, 0.147, 15.969], [5.293, 8.716, 20.926], [3.885, 5.201, 24.685], [6.327, 5.196, 24.734], [3.923, 3.454, 22.724], [9.736, 10.454, 17.739], [5.182, 6.948, 24.31], [6.665, 5.336, 19.186], [2.517, 5.199, 23.208], [1.899, 1.68, 19.037], [9.284, 7.001, 20.628], [4.055, 7.009, 20.577], [6.648, 3.448, 22.921], [10.435, 6.948, 24.306], [3.368, 8.656, 17.271], [0.522, 2.979, 19.817], [5.451, 7.096, 19.0], [0.247, 7.882, 19.774], [9.174, 3.446, 22.727], [4.286, 3.455, 20.626], [1.582, 5.001, 19.489], [7.765, 5.198, 23.21], [4.27, 10.449, 20.692], [9.177, 10.446, 22.726], [1.078, 5.198, 24.731], [2.986, 3.541, 19.098], [1.736, 8.796, 18.877], [1.078, 1.697, 24.737], [6.334, 8.699, 24.736], [6.651, 10.447, 22.918], [5.178, 3.448, 24.308], [7.964, 6.9, 19.113], [3.129, 10.439, 19.039], [6.653, 6.949, 22.923], [5.185, 10.446, 24.308], [1.401, 10.448, 22.922], [3.928, 10.444, 22.727], [2.623, 6.752, 19.03], [9.178, 6.949, 22.724], [8.02, 1.414, 17.563], [2.52, 8.699, 23.21], [2.514, 1.698, 23.211], [5.278, 5.258, 20.69], [7.992, 8.576, 21.098], [1.404, 6.95, 22.916], [7.925, 5.164, 21.03], [10.428, 3.446, 24.31], [0.571, 9.041, 17.175], [7.77, 8.698, 23.211], [1.085, 8.696, 24.733], [2.76, 8.696, 20.953], [0.422, 9.266, 15.168], [9.267, 10.415, 15.702], [9.157, 6.002, 17.043], [6.991, 3.447, 15.928], [0.203, 4.765, 14.975], [4.363, 10.438, 17.416], [4.239, 4.237, 13.218], [7.517, 1.191, 15.521], [3.175, 1.565, 17.172], [0.31, 2.351, 12.581], [8.712, 4.192, 12.357], [4.622, 6.492, 10.906], [5.791, 3.434, 19.0], [10.247, 8.437, 11.693], [8.23, 1.742, 12.556], [4.483, 7.894, 14.856], [8.014, 7.171, 15.947], [1.97, 6.945, 14.917], [2.996, 8.036, 13.384], [10.493, 5.316, 20.673], [1.954, 1.953, 15.604], [5.363, 1.698, 20.811], [6.348, 5.8, 16.904], [5.38, 9.576, 14.356], [7.326, 5.789, 14.619], [9.651, 4.023, 16.845], [3.674, 6.85, 16.372], [6.699, 5.891, 11.736], [1.004, 8.925, 13.148], [8.227, 9.383, 18.309]]}, "structure_after_r2SCAN": {"cell_angstrom": [10.5, 10.5, 30.0], "elements": "Si O Si O O O O O O Si O O Si O O O Si O O O Si O O O Si O O O O O Si O Si Si Si Si Si Si O O O O O Si Si O O O Si O O Si O Si Si O O Si O Si O O O O Si O O O O O Si O O Hf O O O O O O O O Hf Hf O Hf O O Hf O O O O O O O O O Hf Hf Hf Hf Hf Hf Hf O Hf O O O O O Hf Hf Hf Hf O O O Hf O O O Hf O O O Hf O O O O O Hf Hf O O O O Hf O Hf O O Mg O O O O Mg Mg Po O O O Mg O Po O O Po O Mg O Po O O Mg O Po Po O O O", "tags": "001010011000010001111111000001010000111000110110110101100110010001101110211221221112112121212112221212111221111211212211222211222212122112121221111111111111111111111111111111", "positions_angstrom": [[4.132, 8.754, 5.964], [2.688, 8.373, 5.263], [1.849, 2.686, 11.983], [7.721, 10.191, 6.326], [0.616, 6.312, 12.634], [3.812, 10.216, 6.572], [1.936, 1.716, 6.083], [6.946, 3.566, 10.561], [3.538, 7.693, 9.908], [5.612, 3.394, 6.676], [0.353, 2.418, 8.173], [10.269, 0.332, 6.679], [8.254, 7.881, 8.5], [9.527, 2.728, 10.339], [8.756, 3.938, 7.935], [3.432, 5.638, 8.383], [9.342, 2.672, 8.766], [6.516, 0.069, 11.221], [4.359, 9.462, 12.611], [4.595, 4.616, 10.603], [5.164, 9.637, 11.23], [7.184, 10.13, 13.651], [9.164, 10.137, 11.618], [1.385, 6.387, 10.12], [0.407, 1.832, 6.634], [3.043, 1.366, 8.352], [9.001, 9.326, 8.483], [4.945, 4.82, 6.253], [0.233, 7.231, 5.584], [8.438, 7.752, 12.449], [9.237, 6.753, 6.023], [4.144, 10.196, 10.112], [8.638, 3.799, 6.308], [2.546, 6.866, 9.008], [3.883, 5.871, 6.828], [1.753, 7.31, 6.11], [1.769, 5.719, 11.575], [7.104, 4.298, 12.02], [5.928, 8.126, 11.075], [9.83, 2.774, 5.807], [2.514, 5.866, 5.932], [5.71, 3.415, 8.281], [4.758, 2.1, 10.275], [6.218, 4.934, 15.373], [7.04, 8.724, 6.107], [0.364, 2.082, 16.951], [2.902, 2.885, 13.18], [8.46, 1.379, 8.288], [5.46, 3.491, 9.888], [2.269, 1.554, 10.883], [4.424, 7.41, 6.853], [0.532, 6.369, 14.357], [5.634, 8.903, 5.302], [7.327, 7.312, 11.373], [9.374, 2.76, 11.938], [9.16, 6.843, 7.646], [8.917, 5.226, 5.595], [3.517, 1.179, 9.891], [8.137, 7.296, 9.97], [3.354, 1.25, 6.784], [6.888, 8.104, 7.628], [4.664, 5.07, 14.942], [7.098, 3.296, 6.011], [4.581, 2.198, 6.272], [8.854, 0.055, 7.438], [6.106, 3.768, 13.117], [0.81, 4.879, 17.404], [1.863, 7.658, 7.73], [1.657, 4.151, 11.291], [3.173, 6.19, 12.287], [7.762, 0.203, 12.261], [8.114, 7.74, 5.36], [9.045, 1.979, 24.419], [6.737, 2.05, 19.062], [2.729, 5.465, 20.868], [6.236, 1.976, 24.47], [9.046, 5.481, 24.417], [2.707, 1.94, 20.728], [1.306, 3.728, 22.658], [3.801, 8.977, 24.42], [8.335, 4.15, 18.535], [0.483, 0.361, 18.981], [6.724, 8.86, 19.171], [10.34, 10.726, 24.046], [1.858, 0.371, 14.798], [9.218, 3.845, 20.382], [3.796, 1.984, 24.415], [7.983, 2.194, 20.573], [7.673, 1.978, 22.946], [9.926, 7.558, 14.674], [3.837, 7.227, 22.461], [5.728, 10.738, 18.742], [9.052, 8.979, 24.42], [5.626, 0.417, 15.767], [5.203, 8.953, 20.623], [3.793, 5.481, 24.421], [6.235, 5.477, 24.471], [3.831, 3.734, 22.46], [9.623, 10.641, 17.45], [5.09, 7.228, 24.046], [6.587, 5.569, 18.942], [2.425, 5.479, 22.944], [1.799, 1.944, 18.823], [9.174, 7.27, 20.374], [3.963, 7.274, 20.314], [6.556, 3.728, 22.657], [10.343, 7.228, 24.042], [3.274, 8.894, 17.034], [0.427, 3.23, 19.593], [5.313, 7.357, 18.653], [0.136, 8.14, 19.504], [9.082, 3.727, 22.463], [4.198, 3.726, 20.379], [1.483, 5.258, 19.256], [7.673, 5.478, 22.946], [4.197, 10.705, 20.442], [9.085, 10.726, 22.462], [0.986, 5.478, 24.468], [2.897, 3.802, 18.862], [1.64, 9.061, 18.639], [0.986, 1.977, 24.474], [6.242, 8.979, 24.472], [6.559, 10.727, 22.654], [5.086, 3.728, 24.044], [7.856, 7.139, 18.866], [3.039, 10.707, 18.8], [6.561, 7.229, 22.66], [5.093, 10.726, 24.044], [1.309, 10.728, 22.658], [3.836, 10.725, 22.463], [2.528, 6.996, 18.743], [9.086, 7.229, 22.46], [7.94, 1.605, 17.368], [2.428, 8.979, 22.946], [2.422, 1.978, 22.947], [5.185, 5.548, 20.422], [7.9, 8.877, 20.775], [1.312, 7.23, 22.652], [7.834, 5.424, 20.773], [10.336, 3.727, 24.046], [0.499, 9.258, 16.918], [7.678, 8.978, 22.947], [0.993, 8.976, 24.469], [2.666, 8.956, 20.675], [0.4, 9.529, 14.935], [9.274, 10.738, 15.425], [9.185, 6.225, 16.873], [6.872, 3.526, 15.818], [0.154, 4.89, 14.806], [4.236, 10.712, 17.18], [4.249, 4.338, 13.122], [7.396, 1.433, 15.361], [3.066, 1.851, 16.94], [0.328, 2.379, 12.566], [8.717, 4.195, 12.339], [4.651, 6.482, 10.867], [5.684, 3.689, 18.766], [10.246, 8.444, 11.621], [8.239, 1.739, 12.519], [4.542, 7.996, 14.787], [8.034, 7.317, 15.748], [1.99, 7.018, 14.835], [3.024, 8.07, 13.32], [10.382, 5.582, 20.394], [1.845, 2.21, 15.395], [5.269, 1.962, 20.569], [6.351, 5.933, 16.751], [5.364, 9.689, 14.27], [7.356, 5.844, 14.5], [9.593, 4.196, 16.69], [3.694, 7.067, 16.344], [6.693, 5.89, 11.708], [1.039, 9.0, 12.994], [8.068, 9.471, 17.772]]}, "run_times": ["melt and quench of 2 cells with the learned potential PET-MAD, 64 runs (174 atoms): 2,159 to 5,844 s each on 4 vCPUs (AMD EPYC, Intel Xeon).", "r²SCAN relaxation, 128 runs (174 atoms): 508 to 2,954 s each on 16 vCPUs (AMD EPYC, Intel Xeon).", "HSE06 single point, 4 runs (174 atoms): 959 to 1,443 s each on 16 vCPUs (AMD EPYC)."]}